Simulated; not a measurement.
{"material": "amorphous Nb₂O₅ on AlGaAs₂", "family": "amorphous insulators on silicon, germanium and other cubic channels", "design": {"channel": "AlGaAs2", "host": "Nb", "guest": null, "share": 0.4, "nitrogen": 0}, "what": "one periodic stack of amorphous Nb₂O₅ and AlGaAs₂(001), with two interfaces", "formula": "Al24Ga24Nb36As40O102", "method": "A stack is periodic, with two abrupt interfaces on AlGaAs₂(001), and has no native oxide, interlayer, hydrogen or fixed charge. Both of the channel's faces end in Al and Ga. The insulator has just enough extra anions to take the electrons of the faces' cut bonds. The channel is an unstrained, ordered cell of eight atoms, and not a random alloy. The insulator was melted and quenched between the faces by the learned potential PET-MAD, with every mass set to 25 u, under restraints that keep the channel whole, its back bonds free of anions, the anions apart and the film unpolarised. Then r²SCAN relaxed it for up to about eight steps at one k-point, with the channel's inner planes held, and lined up the two sides by the potentials at their atoms. The insulator's edges are medians over 6 cells of the glass alone, which PET-MAD quenched and r²SCAN relaxed. They are from PBE0 with 1/ε∞ of exact exchange, in one snapshot of PET-MAD's zero-point and 300 K vibrations. The channel's edges are HSE06's at r²SCAN's lattice, with the valence edge raised as spin–orbit coupling raises r²SCAN's. The code is our DFT code, but for the channel's lattice and spin–orbit shift and the glass's ε∞, which are VASP's.", "check_against_measurements": {"summary": "This method failed its check, against internal photoemission from one group on 12 channels and photoemission from seven groups on silicon. Between channels, a change in the insulator's conduction edge over the channel's valence edge was 0.68 eV off (root mean square), where 0.5 was allowed and predicting no change gives 0.70. A change of insulator was 0.69 eV off for electrons, against 0.64, and 0.87 for holes, against 0.92. Without silica, both were about twice as far off as predicting no change. Against internal photoemission, the conduction edges of insulators other than silica lay 0.5 eV too low on silicon, on average, and 0.5 eV too high on germanium. Barriers for holes were 0.7 eV too high on average, and Al₂O₃'s and HfO₂'s on silicon 0.9 to 2.3 eV too high. Nine of the alloy channels weren't compared, SiGe among them. The channel's gap, which the barrier for electrons subtracts, is unchecked, as are the density, the permittivity and the bonds.", "properties": {}}, "caveats": ["The potential feels no long-range field, and it sets where the ions near the interface end up, and so the interface's dipole. Melting eight pairs again in r²SCAN moved their mean barriers by up to 0.7 eV, and the standard errors leave that out.", "A stack has a gap if r²SCAN gives it over 0.3 eV at its one k-point. The others are averaged in, and the mean is unsound if they are the majority.", "By our own rule, a cell is partly crystallised if its cations' strongest Bragg peak is over half a perfect crystal's. Glassy ones have 0.15 to 0.4 of it, and some lie between.", "The hybrid's gaps of these glasses can miss those of real films by about 2 eV either way. Silica's is 9.9 eV against a measured 8.9 (Afanas'ev and Stesmans, 2000)."], "this_stack": {"electron_barrier_ev": -0.426, "hole_barrier_ev": 3.959, "r2scan_gap_at_one_k_point_ev": 0.51}, "mean_of_all_stacks": {"electron_barrier_ev": -0.38, "hole_barrier_ev": 3.913, "percent_with_a_gap": 60.0}, "partly_crystallised": false, "strongest_bragg_peak_of_the_cations": 0.215, "mean_atom_of_the_channel_faces": {"bonds_to_insulator_anions": 2.188, "bonds_to_insulator_cations": 0.0, "bonds_along_the_face": 0.0, "share_with_under_four_bonds": 0.125}, "largest_force_left_ev_angstrom": 0.038, "quench_ps": 14.4, "structure_from_learned_potential": {"lattice_angstrom": [[11.347, 0.0, 0.0], [0.0, 11.347, 0.0], [0.0, 0.0, 36.452]], "sites_fractional": [["Al", 0.9575, 0.9684, 0.3995], ["Ga", 0.2796, 0.266, 0.3706], ["Al", 0.0296, 0.5423, 0.4109], ["Ga", 0.2499, 0.746, 0.3895], ["Al", 0.5311, 0.0226, 0.3997], ["Ga", 0.7338, 0.2365, 0.3786], ["Al", 0.5291, 0.5634, 0.41], ["Ga", 0.7586, 0.7658, 0.3757], ["As", 0.1197, 0.3904, 0.3526], ["As", 0.3904, 0.1087, 0.3462], ["As", 0.1186, 0.8813, 0.3554], ["As", 0.3928, 0.6254, 0.3548], ["As", 0.6193, 0.3929, 0.3505], ["As", 0.8806, 0.1142, 0.3491], ["As", 0.6122, 0.8901, 0.3477], ["As", 0.8907, 0.6132, 0.3538], ["Al", 0.002, 0.2529, 0.3127], ["Ga", 0.2468, 0.9964, 0.3119], ["Al", 0.003, 0.7495, 0.3136], ["Ga", 0.255, 0.503, 0.3131], ["Al", 0.5061, 0.2552, 0.3111], ["Ga", 0.7506, 0.0021, 0.3102], ["Al", 0.4986, 0.7519, 0.3116], ["Ga", 0.7555, 0.4992, 0.3123], ["As", 0.1246, 0.125, 0.2724], ["As", 0.3754, 0.375, 0.2724], ["As", 0.1246, 0.625, 0.2724], ["As", 0.3754, 0.875, 0.2724], ["As", 0.6246, 0.125, 0.2724], ["As", 0.8754, 0.375, 0.2724], ["As", 0.6246, 0.625, 0.2724], ["As", 0.8754, 0.875, 0.2724], ["Al", 0.0, 0.0, 0.2335], ["Ga", 0.25, 0.25, 0.2335], ["Al", 0.0, 0.5, 0.2335], ["Ga", 0.25, 0.75, 0.2335], ["Al", 0.5, 0.0, 0.2335], ["Ga", 0.75, 0.25, 0.2335], ["Al", 0.5, 0.5, 0.2335], ["Ga", 0.75, 0.75, 0.2335], ["As", 0.1246, 0.375, 0.1946], ["As", 0.3754, 0.125, 0.1946], ["As", 0.1246, 0.875, 0.1946], ["As", 0.3754, 0.625, 0.1946], ["As", 0.6246, 0.375, 0.1946], ["As", 0.8754, 0.125, 0.1946], ["As", 0.6246, 0.875, 0.1946], ["As", 0.8754, 0.625, 0.1946], ["Al", 0.0, 0.25, 0.1556], ["Ga", 0.25, 0.0, 0.1556], ["Al", 0.0, 0.75, 0.1556], ["Ga", 0.25, 0.5, 0.1556], ["Al", 0.5, 0.25, 0.1556], ["Ga", 0.75, 0.0, 0.1556], ["Al", 0.5, 0.75, 0.1556], ["Ga", 0.75, 0.5, 0.1556], ["As", 0.1246, 0.125, 0.1167], ["As", 0.3754, 0.375, 0.1167], ["As", 0.1246, 0.625, 0.1167], ["As", 0.3754, 0.875, 0.1167], ["As", 0.6246, 0.125, 0.1167], ["As", 0.8754, 0.375, 0.1167], ["As", 0.6246, 0.625, 0.1167], ["As", 0.8754, 0.875, 0.1167], ["Al", 0.0013, 0.9962, 0.0762], ["Ga", 0.2459, 0.2562, 0.0762], ["Al", 0.9946, 0.5024, 0.0771], ["Ga", 0.2577, 0.7437, 0.0761], ["Al", 0.495, 0.0022, 0.0787], ["Ga", 0.755, 0.2484, 0.079], ["Al", 0.4912, 0.5031, 0.0761], ["Ga", 0.7433, 0.7602, 0.0794], ["As", 0.1081, 0.3707, 0.0362], ["As", 0.3789, 0.1308, 0.04], ["As", 0.1324, 0.8689, 0.038], ["As", 0.3759, 0.6268, 0.0322], ["As", 0.6269, 0.3718, 0.0427], ["As", 0.8764, 0.1272, 0.0382], ["As", 0.6121, 0.8754, 0.0394], ["As", 0.8703, 0.6413, 0.0423], ["Al", 0.0255, 0.2086, 0.9944], ["Ga", 0.2465, 0.014, 0.0018], ["Al", 0.0131, 0.7383, 0.0001], ["Ga", 0.2044, 0.5228, 0.9992], ["Al", 0.521, 0.2392, 0.0022], ["Ga", 0.7204, 0.028, 0.0048], ["Al", 0.5577, 0.7235, 0.9913], ["Ga", 0.7427, 0.5086, 0.0079], ["O", 0.3732, 0.3592, 0.8768], ["O", 0.8218, 0.6397, 0.8504], ["Nb", 0.9181, 0.7995, 0.7701], ["Nb", 0.4182, 0.8863, 0.9264], ["O", 0.0438, 0.2212, 0.7901], ["Nb", 0.6687, 0.5193, 0.8345], ["Nb", 0.4603, 0.9291, 0.7231], ["O", 0.5435, 0.2559, 0.5576], ["O", 0.7828, 0.004, 0.9565], ["O", 0.855, 0.8803, 0.6621], ["Nb", 0.9724, 0.7549, 0.4753], ["Nb", 0.0155, 0.0828, 0.7606], ["O", 0.1096, 0.7343, 0.8399], ["Nb", 0.3897, 0.9334, 0.4646], ["O", 0.6835, 0.7922, 0.9677], ["O", 0.9597, 0.4897, 0.57], ["Nb", 0.0855, 0.297, 0.834], ["O", 0.0159, 0.3988, 0.4309], ["O", 0.3224, 0.9561, 0.9598], ["O", 0.7646, 0.0121, 0.541], ["O", 0.717, 0.6616, 0.6552], ["O", 0.3897, 0.2924, 0.4762], ["O", 0.0311, 0.4627, 0.8378], ["O", 0.807, 0.801, 0.5912], ["O", 0.6293, 0.6469, 0.4936], ["O", 0.5022, 0.82, 0.4916], ["Nb", 0.6205, 0.588, 0.9209], ["O", 0.5804, 0.4328, 0.4329], ["O", 0.9762, 0.9699, 0.5884], ["O", 0.6102, 0.132, 0.9812], ["Nb", 0.9647, 0.8577, 0.6239], ["Nb", 0.2697, 0.6235, 0.4646], ["O", 0.9174, 0.4275, 0.9079], ["O", 0.1316, 0.0466, 0.7222], ["O", 0.4033, 0.0493, 0.4296], ["O", 0.9129, 0.6895, 0.5233], ["O", 0.4579, 0.3338, 0.9707], ["Nb", 0.7032, 0.797, 0.8451], ["Nb", 0.7267, 0.7926, 0.6851], ["O", 0.586, 0.918, 0.8416], ["O", 0.6411, 0.6789, 0.4162], ["O", 0.7787, 0.1246, 0.8927], ["O", 0.126, 0.7132, 0.4843], ["O", 0.0002, 0.7062, 0.606], ["O", 0.8663, 0.4633, 0.9779], ["O", 0.4184, 0.1436, 0.8269], ["Nb", 0.3514, 0.1761, 0.8795], ["O", 0.7336, 0.5909, 0.5799], ["O", 0.0106, 0.9401, 0.7856], ["O", 0.3088, 0.8541, 0.7102], ["O", 0.7593, 0.4335, 0.8083], ["O", 0.1702, 0.6172, 0.4167], ["Nb", 0.5126, 0.2879, 0.4362], ["O", 0.5651, 0.9692, 0.9239], ["O", 0.999, 0.1006, 0.427], ["O", 0.3135, 0.8037, 0.4381], ["O", 0.1369, 0.2086, 0.4693], ["Nb", 0.6469, 0.1251, 0.9242], ["O", 0.5125, 0.5145, 0.5447], ["O", 0.1336, 0.1111, 0.988], ["O", 0.7932, 0.8178, 0.4728], ["O", 0.6769, 0.4774, 0.8875], ["O", 0.607, 0.7107, 0.8888], ["O", 0.2297, 0.4718, 0.4794], ["O", 0.1031, 0.8861, 0.6531], ["O", 0.9483, 0.129, 0.4949], ["Nb", 0.4686, 0.1931, 0.5155], ["O", 0.4709, 0.0522, 0.6968], ["O", 0.9654, 0.2503, 0.865], ["O", 0.056, 0.8017, 0.7286], ["O", 0.9614, 0.6665, 0.791], ["O", 0.4695, 0.5205, 0.9222], ["Nb", 0.1516, 0.8954, 0.7028], ["Nb", 0.3672, 0.3872, 0.9324], ["O", 0.3824, 0.3149, 0.406], ["O", 0.8356, 0.8789, 0.4007], ["O", 0.3454, 0.6333, 0.8111], ["Nb", 0.6116, 0.4056, 0.5724], ["O", 0.3059, 0.222, 0.9263], ["O", 0.6235, 0.5819, 0.9784], ["O", 0.5685, 0.9142, 0.4352], ["O", 0.9396, 0.1939, 0.5654], ["O", 0.7258, 0.2797, 0.9371], ["O", 0.5406, 0.7465, 0.5713], ["Nb", 0.6453, 0.7805, 0.4591], ["O", 0.8015, 0.6394, 0.9308], ["O", 0.4661, 0.756, 0.9539], ["O", 0.2358, 0.3843, 0.8138], ["O", 0.5883, 0.2188, 0.4801], ["O", 0.3147, 0.8782, 0.822], ["O", 0.0984, 0.3514, 0.5313], ["O", 0.6325, 0.6785, 0.8162], ["Nb", 0.9118, 0.0406, 0.542], ["O", 0.8126, 0.2637, 0.4245], ["O", 0.0197, 0.6313, 0.898], ["Nb", 0.9856, 0.6152, 0.8487], ["O", 0.3353, 0.7906, 0.891], ["O", 0.0273, 0.8912, 0.4419], ["Nb", 0.6638, 0.7415, 0.6071], ["O", 0.8827, 0.0891, 0.7387], ["Nb", 0.2192, 0.3128, 0.4996], ["O", 0.0058, 0.9256, 0.5109], ["O", 0.8901, 0.3492, 0.4938], ["Nb", 0.3478, 0.4767, 0.8358], ["O", 0.9658, 0.2263, 0.9503], ["Nb", 0.0733, 0.026, 0.4721], ["Nb", 0.8024, 0.8465, 0.9398], ["O", 0.2311, 0.9853, 0.4802], ["Nb", 0.2711, 0.7276, 0.8471], ["O", 0.3079, 0.2323, 0.5347], ["Nb", 0.8911, 0.6368, 0.5701], ["O", 0.5981, 0.1656, 0.4051], ["O", 0.7697, 0.362, 0.5601], ["O", 0.5261, 0.1904, 0.8985], ["O", 0.2706, 0.5705, 0.8715], ["O", 0.5892, 0.8265, 0.7127], ["Nb", 0.9268, 0.3418, 0.5438], ["O", 0.4443, 0.0352, 0.5078], ["O", 0.6282, 0.8567, 0.6405], ["O", 0.3435, 0.665, 0.5118], ["O", 0.5854, 0.423, 0.6182], ["O", 0.413, 0.5935, 0.4419], ["O", 0.9439, 0.8063, 0.9628], ["O", 0.3791, 0.0106, 0.8809], ["Nb", 0.8701, 0.2627, 0.9124], ["Nb", 0.5017, 0.6694, 0.5257], ["O", 0.8182, 0.766, 0.7283], ["O", 0.8036, 0.8455, 0.8055], ["O", 0.5128, 0.4607, 0.8251], ["Nb", 0.9363, 0.5529, 0.9405], ["O", 0.9473, 0.6381, 0.4419], ["O", 0.796, 0.8512, 0.8876], ["O", 0.1976, 0.1989, 0.8572], ["O", 0.4718, 0.9755, 0.7726], ["Nb", 0.9459, 0.2655, 0.4506], ["O", 0.2405, 0.4584, 0.9533], ["O", 0.0703, 0.6097, 0.978], ["Nb", 0.4407, 0.9838, 0.8248]]}, "structure_after_r2scan": {"lattice_angstrom": [[11.347, 0.0, 0.0], [0.0, 11.347, 0.0], [0.0, 0.0, 36.452]], "sites_fractional": [["Al", 0.9568, 0.9677, 0.397], ["Ga", 0.2736, 0.2628, 0.3713], ["Al", 0.0266, 0.5364, 0.4066], ["Ga", 0.2471, 0.7426, 0.3879], ["Al", 0.5249, 0.0188, 0.3988], ["Ga", 0.7274, 0.2337, 0.3787], ["Al", 0.5244, 0.5481, 0.4074], ["Ga", 0.762, 0.7671, 0.3732], ["As", 0.119, 0.3893, 0.3522], ["As", 0.3862, 0.1079, 0.3467], ["As", 0.118, 0.8795, 0.355], ["As", 0.389, 0.6237, 0.3541], ["As", 0.6171, 0.3929, 0.3512], ["As", 0.8758, 0.115, 0.3489], ["As", 0.6108, 0.8872, 0.3478], ["As", 0.8883, 0.612, 0.3526], ["Al", 0.0001, 0.2519, 0.3124], ["Ga", 0.2454, 0.9949, 0.3111], ["Al", 0.002, 0.7488, 0.3129], ["Ga", 0.2548, 0.5029, 0.3124], ["Al", 0.504, 0.2546, 0.3111], ["Ga", 0.7485, 0.0003, 0.3096], ["Al", 0.497, 0.7502, 0.3111], ["Ga", 0.7525, 0.4983, 0.3115], ["As", 0.1246, 0.125, 0.2724], ["As", 0.3754, 0.375, 0.2724], ["As", 0.1246, 0.625, 0.2724], ["As", 0.3754, 0.875, 0.2724], ["As", 0.6246, 0.125, 0.2724], ["As", 0.8754, 0.375, 0.2724], ["As", 0.6246, 0.625, 0.2724], ["As", 0.8754, 0.875, 0.2724], ["Al", 0.0, 0.0, 0.2335], ["Ga", 0.25, 0.25, 0.2335], ["Al", 0.0, 0.5, 0.2335], ["Ga", 0.25, 0.75, 0.2335], ["Al", 0.5, 0.0, 0.2335], ["Ga", 0.75, 0.25, 0.2335], ["Al", 0.5, 0.5, 0.2335], ["Ga", 0.75, 0.75, 0.2335], ["As", 0.1246, 0.375, 0.1946], ["As", 0.3754, 0.125, 0.1946], ["As", 0.1246, 0.875, 0.1946], ["As", 0.3754, 0.625, 0.1946], ["As", 0.6246, 0.375, 0.1946], ["As", 0.8754, 0.125, 0.1946], ["As", 0.6246, 0.875, 0.1946], ["As", 0.8754, 0.625, 0.1946], ["Al", 0.0, 0.25, 0.1556], ["Ga", 0.25, 0.0, 0.1556], ["Al", 0.0, 0.75, 0.1556], ["Ga", 0.25, 0.5, 0.1556], ["Al", 0.5, 0.25, 0.1556], ["Ga", 0.75, 0.0, 0.1556], ["Al", 0.5, 0.75, 0.1556], ["Ga", 0.75, 0.5, 0.1556], ["As", 0.1246, 0.125, 0.1167], ["As", 0.3754, 0.375, 0.1167], ["As", 0.1246, 0.625, 0.1167], ["As", 0.3754, 0.875, 0.1167], ["As", 0.6246, 0.125, 0.1167], ["As", 0.8754, 0.375, 0.1167], ["As", 0.6246, 0.625, 0.1167], ["As", 0.8754, 0.875, 0.1167], ["Al", 0.0015, 0.9955, 0.0766], ["Ga", 0.2463, 0.2552, 0.0766], ["Al", 0.996, 0.5007, 0.0773], ["Ga", 0.2577, 0.7442, 0.0767], ["Al", 0.4967, 0.0001, 0.0783], ["Ga", 0.7549, 0.2478, 0.0797], ["Al", 0.4923, 0.5023, 0.0765], ["Ga", 0.7438, 0.7594, 0.0796], ["As", 0.1082, 0.3685, 0.0356], ["As", 0.3788, 0.1294, 0.0399], ["As", 0.1321, 0.8682, 0.0379], ["As", 0.377, 0.6265, 0.0324], ["As", 0.6275, 0.3705, 0.0429], ["As", 0.875, 0.1257, 0.0386], ["As", 0.6131, 0.8711, 0.0382], ["As", 0.8712, 0.6397, 0.0424], ["Al", 0.0223, 0.2054, 0.9954], ["Ga", 0.245, 0.014, 0.0024], ["Al", 0.0124, 0.737, 0.0006], ["Ga", 0.208, 0.5214, 0.0004], ["Al", 0.5215, 0.2377, 0.003], ["Ga", 0.7216, 0.0246, 0.005], ["Al", 0.5538, 0.7193, 0.991], ["Ga", 0.7422, 0.5081, 0.0085], ["O", 0.37, 0.3585, 0.8775], ["O", 0.8181, 0.6436, 0.8486], ["Nb", 0.9016, 0.8065, 0.7677], ["Nb", 0.4138, 0.8849, 0.9268], ["O", 0.0389, 0.2271, 0.789], ["Nb", 0.6675, 0.5193, 0.8348], ["Nb", 0.4491, 0.9471, 0.724], ["O", 0.5331, 0.2467, 0.558], ["O", 0.7789, 0.997, 0.9563], ["O", 0.8593, 0.8783, 0.6592], ["Nb", 0.9682, 0.7486, 0.4721], ["Nb", 0.992, 0.1002, 0.7574], ["O", 0.1077, 0.7342, 0.8375], ["Nb", 0.387, 0.9258, 0.4634], ["O", 0.6775, 0.7829, 0.9639], ["O", 0.9531, 0.4871, 0.5693], ["Nb", 0.0777, 0.2992, 0.834], ["O", 0.0109, 0.394, 0.4283], ["O", 0.3183, 0.9577, 0.9591], ["O", 0.7588, 0.0022, 0.538], ["O", 0.6974, 0.6738, 0.653], ["O", 0.3854, 0.2896, 0.4788], ["O", 0.0247, 0.4648, 0.8363], ["O", 0.8116, 0.8036, 0.5878], ["O", 0.6205, 0.6358, 0.4929], ["O", 0.4979, 0.8114, 0.4903], ["Nb", 0.6284, 0.587, 0.9212], ["O", 0.5762, 0.4222, 0.4341], ["O", 0.9773, 0.9722, 0.586], ["O", 0.6111, 0.1315, 0.9811], ["Nb", 0.968, 0.8583, 0.6207], ["Nb", 0.2637, 0.6133, 0.4617], ["O", 0.9401, 0.4198, 0.9105], ["O", 0.1008, 0.0551, 0.7175], ["O", 0.3997, 0.0466, 0.4299], ["O", 0.9096, 0.6833, 0.5211], ["O", 0.4583, 0.3326, 0.9713], ["Nb", 0.6968, 0.7963, 0.8453], ["Nb", 0.7161, 0.8084, 0.6808], ["O", 0.5795, 0.9181, 0.8429], ["O", 0.6307, 0.6671, 0.4159], ["O", 0.7757, 0.1231, 0.8942], ["O", 0.1205, 0.7078, 0.4823], ["O", 0.0032, 0.7073, 0.603], ["O", 0.8629, 0.4643, 0.9767], ["O", 0.4121, 0.1457, 0.8281], ["Nb", 0.344, 0.1774, 0.8807], ["O", 0.7317, 0.5983, 0.5802], ["O", 0.9854, 0.9544, 0.7805], ["O", 0.2966, 0.8742, 0.7132], ["O", 0.7564, 0.4372, 0.8069], ["O", 0.1668, 0.6119, 0.4147], ["Nb", 0.5059, 0.2794, 0.437], ["O", 0.5602, 0.9684, 0.9241], ["O", 0.9976, 0.0973, 0.4255], ["O", 0.3102, 0.797, 0.437], ["O", 0.1338, 0.2048, 0.4682], ["Nb", 0.6425, 0.1224, 0.9251], ["O", 0.5048, 0.5135, 0.5477], ["O", 0.1337, 0.1123, 0.9881], ["O", 0.786, 0.8056, 0.4703], ["O", 0.6872, 0.4766, 0.8873], ["O", 0.6063, 0.7069, 0.8883], ["O", 0.2196, 0.4648, 0.4783], ["O", 0.105, 0.886, 0.6508], ["O", 0.945, 0.1271, 0.4934], ["Nb", 0.458, 0.1802, 0.5163], ["O", 0.4481, 0.0789, 0.7019], ["O", 0.9573, 0.2502, 0.8636], ["O", 0.0439, 0.8099, 0.7267], ["O", 0.9515, 0.6756, 0.7886], ["O", 0.4785, 0.5156, 0.9212], ["Nb", 0.139, 0.9043, 0.7014], ["Nb", 0.3708, 0.3889, 0.9331], ["O", 0.3755, 0.3086, 0.4079], ["O", 0.8349, 0.8789, 0.3993], ["O", 0.3467, 0.6328, 0.8118], ["Nb", 0.604, 0.3956, 0.5711], ["O", 0.3032, 0.2236, 0.9273], ["O", 0.6226, 0.5782, 0.9781], ["O", 0.5586, 0.9058, 0.4339], ["O", 0.9186, 0.1928, 0.5631], ["O", 0.7241, 0.2832, 0.937], ["O", 0.5386, 0.7522, 0.5687], ["Nb", 0.6372, 0.7693, 0.4572], ["O", 0.8062, 0.6351, 0.9299], ["O", 0.459, 0.7558, 0.9546], ["O", 0.2327, 0.3862, 0.8145], ["O", 0.5771, 0.2022, 0.4808], ["O", 0.3117, 0.8784, 0.8223], ["O", 0.0938, 0.3428, 0.5325], ["O", 0.6255, 0.6783, 0.8166], ["Nb", 0.9047, 0.0373, 0.5394], ["O", 0.8076, 0.2584, 0.4244], ["O", 0.0136, 0.6332, 0.8958], ["Nb", 0.9822, 0.6189, 0.847], ["O", 0.3328, 0.7891, 0.8907], ["O", 0.0226, 0.8867, 0.4402], ["Nb", 0.6636, 0.7505, 0.603], ["O", 0.8572, 0.1207, 0.7376], ["Nb", 0.2133, 0.3057, 0.4994], ["O", 0.9985, 0.9219, 0.509], ["O", 0.8913, 0.3503, 0.492], ["Nb", 0.3462, 0.4756, 0.8364], ["O", 0.9581, 0.2158, 0.9512], ["Nb", 0.0689, 0.0209, 0.4705], ["Nb", 0.8014, 0.8413, 0.9392], ["O", 0.2245, 0.9795, 0.4781], ["Nb", 0.2689, 0.7265, 0.8471], ["O", 0.296, 0.2168, 0.5343], ["Nb", 0.89, 0.6368, 0.5683], ["O", 0.5937, 0.161, 0.4054], ["O", 0.7599, 0.3708, 0.5545], ["O", 0.522, 0.189, 0.8995], ["O", 0.267, 0.57, 0.8717], ["O", 0.5784, 0.8553, 0.7058], ["Nb", 0.9216, 0.3413, 0.5419], ["O", 0.4328, 0.0216, 0.5082], ["O", 0.6403, 0.8763, 0.6346], ["O", 0.3395, 0.656, 0.5095], ["O", 0.595, 0.4087, 0.6176], ["O", 0.4047, 0.5796, 0.439], ["O", 0.9414, 0.8034, 0.9633], ["O", 0.3718, 0.0112, 0.8814], ["Nb", 0.8669, 0.2623, 0.9135], ["Nb", 0.4954, 0.6634, 0.5247], ["O", 0.8012, 0.7796, 0.7256], ["O", 0.7907, 0.8484, 0.8041], ["O", 0.5119, 0.459, 0.8265], ["Nb", 0.9431, 0.5502, 0.9414], ["O", 0.9451, 0.6322, 0.4389], ["O", 0.7931, 0.8486, 0.8868], ["O", 0.1909, 0.2028, 0.858], ["O", 0.4698, 0.977, 0.774], ["Nb", 0.943, 0.2623, 0.4488], ["O", 0.2465, 0.4637, 0.9536], ["O", 0.0716, 0.6089, 0.9779], ["Nb", 0.4353, 0.986, 0.8263]]}, "definitions": "The barrier for holes is the channel's valence edge less the insulator's, and that for electrons is the insulator's conduction edge less the channel's. By our own rule, the glass's valence edge passes over one filled level for every 20 anions, which in oxides usually puts it 0.2 to 0.7 eV under the highest, and with nitrogen can put it further. Its conduction edge passes over up to as many empty levels that are spread over fewer than ten atoms.", "run_times": ["r²SCAN and HSE06 on the channel's crystal in our DFT code (8 atoms): 41 s on 16 vCPUs (AMD EPYC).", "melt, quench and vibrations of the glass with PET-MAD, 6 runs (98 atoms): 1,696 to 1,790 s each on 4 vCPUs (Intel Xeon).", "r²SCAN relaxation of the glass in our DFT code, 6 runs (98 atoms): 217 to 749 s each on 16 vCPUs (AMD EPYC, Intel Xeon).", "levels of the glass in our DFT code, once with HSE06 and twice with dielectric-dependent PBE0, 6 runs (98 atoms): 242 to 459 s each on 16 vCPUs (AMD EPYC).", "melt and quench of the insulator on the channel with PET-MAD, 10 runs (226 atoms): 502 to 2,036 s each on 16 vCPUs (AMD EPYC, Intel Xeon).", "r²SCAN relaxation of the stack in our DFT code, 10 runs (226 atoms): 325 to 538 s each on 16 vCPUs (AMD EPYC, Intel Xeon)."]}